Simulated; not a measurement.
{"fragment": "acac", "formula": "C5H7O2", "abbreviations": {"acac": "acetylacetonate, C5H7O2"}, "face": "CoAl(110)", "about": "Part of a network of reactions for the thermal atomic layer deposition of CoAl on itself. The slab was cut from the crystal at rev-vdW-DF2's lattice (a = 2.839 Å), and is 6.2 Å thick, with its lowest 50% of atoms held and Al and Co outermost. It's the face that NiAl and RhAl have lowest in rev-vdW-DF2, and its surface energy is 5% above that of CoAl's own lowest, (210), at the middle of the film's range of chemical potentials. In rev-vdW-DF2's tests of this slab with Cl, CO and an adatom, a finer k-mesh than the energies' moved an energy of adsorption by up to 0.02 eV (0.8%), a wider cell (where the site was the same) by 0.006 eV (0.3%), and more held layers by 0.04 eV (1.9%), where the percentages are of those energies' mean size. The clean slab has no moment in rev-vdW-DF2, but r²SCAN+rVV10 has a magnetic state that is 41 meV an atom lower, which isn't used.", "method": "Plane-wave PAW DFT. rev-vdW-DF2 made the structures and vibrations, from starts that learned potentials proposed, and r²SCAN+rVV10, optB88-vdW and RPBE are single points on those structures. optB88-vdW is close kin to rev-vdW-DF2, so their agreement shows little, and RPBE has no dispersion, so it binds large fragments too weakly. A star marks what is adsorbed. Each fragment is alone in its cell on a clean face, where a film that grows is crowded and rough. Energies are electronic, with no zero-point energy unless they say so. The slab is Al32Co32, with its lowest 32 atoms held, in a cell of 0.91 nm² by 22.5 Å, with a dipole correction. Its k-mesh is 2×2 shifted for structures and 3×3 shifted for energies, which are extrapolated from a Gaussian smearing of 0.2 eV. Each energy had a search for lower electronic states. rev-vdW-DF2's also tested for a magnet, and the other methods have spin only where it found one. Free molecules and solids were relaxed in rev-vdW-DF2 too, in cells and meshes of their own, and each method has one cutoff for them and the slab. Atoms count as bonded within 1.22 times the sum of their covalent radii plus 0.1 Å, and hollows of different stacking aren't told apart. Wavenumbers are with the slab held still, so by the reduced mass the stretch of a bond to one of its atoms is too low, by up to about half where that atom is much the lighter.", "search": "The learned potential PET-MAD relaxed 112 starts, which were made by docking it at random sites. It then tried 96 changes to the lowest. Another learned potential relaxed 144 more starts. DFT relaxed 5 of the proposed structures.", "known_errors": ["Against 9 binding energies of H, O and small molecules on Ru, Rh and Ir, derived from measurements, the mean absolute error was 0.33 eV (29% of the mean size) in rev-vdW-DF2, 0.49 (43%) in r²SCAN+rVV10, 0.33 (29%) in optB88-vdW and 0.29 (25%) in RPBE. In rev-vdW-DF2, all of them were too strong. RPBE's error is mostly that of NH₃ and two alkanes, which it binds too weakly or not at all. In rev-vdW-DF2, 7 differences between them of over 0.2 eV (0.61 on average) were 25% off, and 100% had the right sign. So rev-vdW-DF2 missed our pass mark (0.2 eV and 25%, with differences under 50% off and 85% right in sign). Trends between faces are barely tested. No measured case had a halogen, a precursor or a large ligand, or was on Mo or a compound.", "A random 75 early fragments were searched again, about three times as hard and from another seed. In rev-vdW-DF2 that found a state over 0.1 eV lower (3% of a mean formation energy) in 6 of them, by at most 0.8 eV. The larger ones among them had had about 50 to 65 starts on PET-MAD, where later ones have 112."], "formation_energy_eV": {"reaction": "5 CH4(g) + 2 H2O(g) → acac* + 8.5 H2(g)", "rev-vdW-DF2": 3.47, "r²SCAN+rVV10": 3.83, "optB88-vdW": 3.41, "RPBE": 6.07, "range": "2.66 eV, 63% of their mean size (0.42 eV without RPBE)", "signs": "agree"}, "in_rev-vdW-DF2": {"bonded": "C to 1 Co (×2); O to 1 Al and 1 Co (×2); C to 1 Al and 1 Co", "bonds_to_the_slab_Å": {"C5–Co(s)": [1.99], "O6–Al(s)": [1.91], "O6–Co(s)": [2.1], "C7–Co(s)": [2.07], "C7–Al(s)": [2.32], "C9–Co(s)": [2.08], "O14–Al(s)": [1.93], "O14–Co(s)": [2.04]}, "own_bonds_Å": {"C1–C5": 1.51, "C5–O6": 1.41, "C5–C7": 1.47, "C7–C9": 1.48, "C9–C10": 1.5, "C9–O14": 1.36}, "bader_charge_e": -1.84, "bader_charges_e": {"C1": 0.02, "C5": 0.35, "O6": -1.21, "C7": -0.37, "C9": 0.46, "C10": 0.03, "O14": -1.25}, "work_function_eV": {"clean": 5.0, "with_it": 4.14}, "d_band_centre_of_the_bonded_atoms_when_clean_eV": -0.72, "largest_move_of_a_slab_atom_Å": 0.15, "wavenumbers_cm-1": "121 131 153 183 223 231 242 246 285 297 315 371 454 474 524 546 585 760 833 890 943 979 998 1014 1082 1141 1221 1243 1324 1350 1354 1409 1421 1422 1433 2835 2912 2915 2968 2990 3022 3031", "poses_and_their_eV_above_it_on_the_structures_mesh": [["C to 1 Co (×2); O to 1 Al and 1 Co (×2); C to 1 Al and 1 Co", 0.0], ["C to 1 Al and 1 Co; O to 1 Al; C to 1 Co (×2); O to 2 Al and 1 Co", 0.07], ["C to 1 Co (×3); O to 2 Al and 1 Co; O to 2 Al", 0.1], ["C to 1 Co (×2); O to 2 Al (×2); C to 2 Co", 0.38], ["O to 1 Al and 1 Co (×2); C to 1 Co (×2)", 0.42]], "structure_Å": "C1 0.00 0.00 2.78; H2 0.51 -0.18 3.74; H3 -1.05 -0.30 2.88; H4 0.04 1.08 2.58; C5 0.70 -0.80 1.70; O6 2.03 -0.39 1.47; C7 0.51 -2.25 1.62; H8 1.40 -2.81 1.96; C9 -0.73 -3.02 1.85; C10 -0.79 -4.00 2.99; H11 0.11 -4.63 3.01; H12 -0.84 -3.45 3.94; H13 -1.67 -4.64 2.90; O14 -1.92 -2.47 1.50; Co(s) 0.28 -1.26 -0.19; Al(s) 2.89 -1.35 0.06; Co(s) 1.86 0.97 -0.12; Al(s) 1.20 -3.63 -0.12; Co(s) -1.28 -3.59 -0.08; Al(s) -2.20 -1.22 0.06"}, "run_times": ["a search for a fragment's poses with the learned potential PET-MAD (78 atoms): 763 s on 16 vCPUs (AMD EPYC).", "relaxations with a learned potential, and not DFT (78 atoms): 28 s on one shared H100.", "rev-vdW-DF2 relaxation of a slab, 6 runs (64 to 78 atoms): 17 to 106 s each on 16 vCPUs (AMD EPYC).", "rev-vdW-DF2 single point on a slab, with a search for lower electronic states, 4 runs (64 to 78 atoms): 11 to 484 s each on 16 vCPUs (AMD EPYC).", "r²SCAN+rVV10 single point on a slab, with a search for lower electronic states, 2 runs (64 to 78 atoms): 62 to 76 s each on 16 vCPUs (AMD EPYC).", "optB88-vdW single point on a slab, with a search for lower electronic states, 2 runs (64 to 78 atoms): 23 to 30 s each on 16 vCPUs (AMD EPYC).", "RPBE single point on a slab, with a search for lower electronic states, 2 runs (64 to 78 atoms): 15 to 38 s each on 16 vCPUs (AMD EPYC, Intel Xeon).", "rev-vdW-DF2 force constants of an adsorbate by finite differences in the DFT code, 3 runs (78 atoms): 227 to 326 s each on 16 vCPUs (AMD EPYC)."]}